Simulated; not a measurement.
{"series": "Knocking Al, kicked with one shared ligand, off bare Al(111), along the normal, after a modification (6 in the cell, or 7.3 per nm²)", "what_changes": "the modifier, and with it the site", "about": "These values are gathered from the members' own records, and the series may have further members that aren't given here. A pair of members is compared in the methods that have both. The methods disagree on it if two put it in opposite orders, each by more than any stated margin, and it's otherwise too close to tell if one is within that margin. Signs are counted likewise. A percentage is null where the mean size is within the margin. Agreement between methods doesn't show that they're right.", "quantities": [{"quantity": "the least kick that takes it off, in eV", "methods_and_checks": ["Molecular dynamics in r²SCAN in VASP, on few k-points, with each threshold found to within 3%. Where surfaces are compared, each has one site, chosen for its few bonds to the host, and beside a foreign atom if any is. It needn't be the easiest site. A group's atoms all get the same velocity, and the threshold for a recoil of just one of them could be quite different. A sample was searched again in other functionals. Three thresholds in r²SCAN were checked against electron-beam damage. A threshold's largest part is the energy to free an atom, which was checked by 24 elements' cohesive energies, without zero-point or spin–orbit terms. In r²SCAN those are a mean of 0.36 eV (6%) off, and the differences between elements 0.51 eV (25%), of which 94% have the right sign. The three thresholds meet the marks that were set beforehand, but those differences miss theirs, of 20%, so a comparison between elemental solids is rough."], "members": [{"member": "added Cl: AlCl from atom 56, with 9 bonds to Al", "note": "Its own record lists doubts.", "r²SCAN": 3.43}, {"member": "added F: AlF from atom 56, with 8 bonds to Al", "r²SCAN": 5.22}, {"member": "added O: AlO from atom 49, with 11 bonds to Al and O", "note": "Al₂O leaves. After a weaker kick it comes back while moving fast sideways, and might then bounce off.", "r²SCAN": 11.4}]}, {"quantity": "the frozen removal energy, in eV", "methods_and_checks": ["In VASP, on few k-points. The energy to take the kicked atoms far away with every atom frozen, theirs and the slab's, as single points on the r²SCAN structure. The slab and the free atoms are each neutral, and each the lowest that a few starting spins led to. The other methods start from r²SCAN's electronic states, and only rVV10 has long-range dispersion. Nothing relaxes, so it's more than a desorption energy. It can't be measured."], "members": [{"member": "added Cl: AlCl from atom 56, with 9 bonds to Al", "note": "Its own record lists doubts.", "r²SCAN": 2.63, "r²SCAN+rVV10": 2.95, "PBEsol": 2.76, "RPBE": 1.73}, {"member": "added F: AlF from atom 56, with 8 bonds to Al", "r²SCAN": 4.17, "r²SCAN+rVV10": 4.38, "PBEsol": 3.96, "RPBE": 3.09}, {"member": "added O: AlO from atom 49, with 11 bonds to Al and O", "r²SCAN": 8.11, "r²SCAN+rVV10": 8.34, "PBEsol": 7.9, "RPBE": 6.58}], "agreement": {"margin": 0.1, "all methods": {"on_each_member's_sign": {"agree": 3, "disagree": 0}, "on_each_pair's_order": {"agree": 3, "disagree": 0}}, "r²SCAN+rVV10 against r²SCAN": {"on_each_member's_sign": {"agree": 3, "disagree": 0}, "on_each_pair's_order": {"agree": 3, "disagree": 0}, "mean_difference": 0.253, "mean_absolute_difference_as_percent_of_the_mean_size": 5.1, "mean_absolute_difference_in_changes_between_members_as_percent_of_their_mean_size": 2.0}, "PBEsol against r²SCAN": {"on_each_member's_sign": {"agree": 3, "disagree": 0}, "on_each_pair's_order": {"agree": 3, "disagree": 0}, "mean_difference": -0.0967, "mean_absolute_difference_as_percent_of_the_mean_size": 3.7, "mean_absolute_difference_in_changes_between_members_as_percent_of_their_mean_size": 6.2}, "RPBE against r²SCAN": {"on_each_member's_sign": {"agree": 3, "disagree": 0}, "on_each_pair's_order": {"agree": 3, "disagree": 0}, "mean_difference": -1.17, "mean_absolute_difference_as_percent_of_the_mean_size": 23.5, "mean_absolute_difference_in_changes_between_members_as_percent_of_their_mean_size": 11.5}}}]}